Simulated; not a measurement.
{"formula": "Hg2Ga2I7", "space_group": "P1", "property": "orbital make-up of the electronic states", "method": {"name": "r²SCAN+rVV10, with Löwdin's projections of the states", "program": "our DFT code", "known_error": "In our tests on 61 crystals, our DFT code and VASP agreed within 0.05 eV on a centre and 1 point on a share nine times in ten, but another choice of orbitals often changes a share by 10 to 60% of itself, and typically moves a centre by 0.1 eV, or by 0.3 for an early metal's d and 0.7 for a metal's p."}, "notes": ["Our DFT code projects the states on free atoms' orbitals, made orthogonal by Löwdin's method, and our own script averages over energy, so counts and shares are approximate.", "A shell's centre is the mean energy of the middle 80% of its filled states, over all its element's atoms, and its marks are the means around their 10% and 90% points. Its count includes its share of the bonds, so a formally empty shell has one too.", "Energies are from the Fermi level, and states are counted down to −17 eV. A shell may have gaps between its marks, so its centre is a mean and needn't be a level. Weight in a distant band can pull a mark far out, and the centre too.", "Densities of states are of both spins, and are converged to about 5%, except beside narrow peaks and in dips. Those at the Fermi level are averaged over about 0.1 eV, so beside a steep edge they take in its tail.", "These states are calculated without spin–orbit coupling, which would split Hg 5d and I 5p."], "caution": "Some of these results are doubtful; see the notes after them.", "values": {"filled_shells": {"Hg 5d": {"electrons_per_atom": 10.0, "centre_eV": -6.24, "lower_mark_eV": -6.9, "upper_mark_eV": -5.8}, "Ga 4s": {"electrons_per_atom": 1.1, "centre_eV": -8.03, "lower_mark_eV": -13.7, "upper_mark_eV": -5.6}, "Ga 4p": {"electrons_per_atom": 1.8, "centre_eV": null, "lower_mark_eV": null, "upper_mark_eV": -2.8}, "I 5p": {"electrons_per_atom": 5.2, "centre_eV": -2.66, "lower_mark_eV": -5.0, "upper_mark_eV": -1.4}}, "states_at_the_fermi_level_per_eV_per_atom": 0.22, "mean_states_per_eV_per_atom_in_ranges_from_the_fermi_level": {"−1.5 to 0 eV": 0.37, "−0.3 to 0 eV": 0.19, "0 to 0.3 eV": 0.24, "0 to 1.5 eV": 0.073}, "shares_at_the_fermi_level_percent": {"I 5p": 31, "Ga 4s": 3, "Ga 4p": 2, "Hg 5d": 1, "the rest": 64}, "states_at_the_fermi_level_per_eV_per_atom_of_its_element": {"Hg 5d": 0.009, "Ga 4s": 0.03, "Ga 4p": 0.027, "I 5p": 0.1}}, "structure": {"cell": {"a": 7.972, "b": 7.388, "c": 7.38, "alpha": 95.81, "beta": 83.28, "gamma": 86.12}, "sites": [["Hg", "1a", 0, 0, 0], ["Hg", "1a", 0.2288, 0.7951, 0.1776], ["Ga", "1a", 0.488, 0.2577, 0.7052], ["Ga", "1a", 0.8523, 0.5003, 0.3719], ["I", "1a", 0.1144, 0.393, 0.1312], ["I", "1a", 0.254, 0.0839, 0.5786], ["I", "1a", 0.4299, 0.5979, 0.7314], ["I", "1a", 0.5772, 0.115, 0.9827], ["I", "1a", 0.6386, 0.6646, 0.2055], ["I", "1a", 0.7666, 0.1742, 0.4596], ["I", "1a", 0.9403, 0.6777, 0.6502]], "relaxed_in": "r²SCAN+rVV10", "starting_structure": "a calculated one from the Alexandria database"}, "ground_state": {"method": "r²SCAN+rVV10", "program": "our DFT code", "energy_above_hull_meV_per_atom": 82, "magnetic_order": "none"}, "notes_on_the_results": {"notes": ["Part of Ga 4p lies far down, among the s bands, which pull its lower mark down to −13.1 eV, and can pull its centre too, which comes out at −6.31 eV, so neither is given as a value.", "Within 1.5 eV of the Fermi level the density of states, per eV and atom and averaged over about 0.1 eV, is highest (1.47) at the lower end of that range. Unaveraged, it is under 0.002, as in a gap or a very light band, from about +0.53 to +1.38 eV.", "The rest of the states lies in shells that aren't named, such as most elements' outer s, or in no orbital, as between the atoms. At the Fermi level it is so large that the named shells are a poor description. Most metals' empty p shells aren't projected on, so their neighbours' counts and shares take in part of that weight.", "The remaining notes are on the crystal's structure and ground state.", "The crystal's relaxation moved far from the starting structure."]}, "run_times": {"this_property": ["Our DFT code, r²SCAN+rVV10 single point with density of states (11 atoms, 5×5×5 k-mesh, 9×9×9 k-mesh for the density of states): 5.5 min on 16 vCPUs (Intel Xeon)."]}}